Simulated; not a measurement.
{"formula": "TiRh2Zn", "space_group": "P4/mmm", "property": "Bader charges", "method": {"name": "r²SCAN, with Bader's analysis of the density", "program": "our DFT code", "known_error": "In our tests on over 100 crystals, our DFT code's and VASP's mean charges of an element differed by 0.01 e in the median, and by about 0.3 e at most, in perchlorates, where our DFT code's match a calculation with all the electrons."}, "notes": ["A Bader charge is not an oxidation state: in a salt it's usually smaller, and in an alloy it also counts how the atoms share the space.", "Our own script averages the atoms' charges, and gives any maximum of the density on a bond between two like atoms of a non-metal or metalloid to those atoms.", "Electrons between the atoms, as in an electride, count as an atom's unless the density has a maximum there."], "values": {"mean_charges_e": {"Ti": 1.55, "Rh": -0.95, "Zn": 0.35}, "mean_basin_volumes_Å3": {"Ti": 8.9, "Rh": 17.8, "Zn": 11.3}}, "structure": {"cell": {"a": 3.073, "c": 5.907}, "sites": [["Ti", "1a", 0, 0, 0], ["Rh", "2h", 0.5, 0.5, 0.248], ["Zn", "1b", 0, 0, 0.5]], "relaxed_in": "r²SCAN", "starting_structure": "a calculated one from the Open Quantum Materials Database"}, "ground_state": {"method": "r²SCAN", "program": "our DFT code", "energy_above_hull_meV_per_atom": 41, "magnetic_order": "none"}, "notes_on_the_results": {"notes": ["The remaining notes are on the crystal's structure and ground state.", "The crystal lies 41 meV per atom above another structure of this formula, one from the Materials Project in space group Fm-3m."]}, "run_times": {"this_property": ["Our DFT code, r²SCAN single point with Bader charges (4 atoms, 3,600 k-points): 21 s on 4 vCPUs (Intel Xeon)."]}}